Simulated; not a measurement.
{"formula": "Ba7BrClF12", "space_group": "P-6", "property": "relaxed structure and formation energy", "method": {"name": "r²SCAN", "program": "dft", "known_error": "On oxides and halides in our tests, it missed measured formation enthalpies by 0.07 eV per atom and volumes by 1% on average. Its competing phases and elements may have used any of our builds. Put on one zero, their energies agreed within 0.13 meV per atom in nine of ten, but about one magnetic run in fifty ended in another state."}, "notes": ["A learned potential took the relaxation's first steps, and DFT finished it. No distortion of lower symmetry was looked for, except any that an order of spins or orbitals brings, so the crystal may be unstable against one.", "The hull is built from a list of measured and predicted phases of these elements, in the same method. Most of those were relaxed by a learned potential and then loosely by DFT, which in a few left the potential's cell as it was.", "A label such as Ba1 counts that element's sites, in the structure's order.", "The formation energy is relative to bcc Ba, solid Br₂, Cl₂ molecules and F₂ molecules.", "Our list of phases has no other structure of this formula, so none was compared.", "The relaxed crystal is itself among the listed phases, one from the Materials Project.", "The gap of a halide in r²SCAN is typically 25 to 35% too narrow, by our tests."], "structure": {"cell": {"a": 10.663, "c": 4.204}, "sites": [["Ba", "1a", 0, 0, 0], ["Ba", "3j", 0.4103, 0.1071, 0], ["Ba", "3k", 0.1078, 0.7128, 0.5], ["Br", "1c", "1/3", "2/3", 0], ["Cl", "1f", "2/3", "1/3", 0.5], ["F", "3j", 0.1213, 0.2759, 0], ["F", "3j", 0.4297, 0.3646, 0], ["F", "3k", 0.048, 0.4366, 0.5], ["F", "3k", 0.2138, 0.1144, 0.5]], "relaxed_in": "r²SCAN", "before_relaxation": {"source": "a calculated one from the Materials Project", "space_group": "P-6", "cell": {"a": 10.806, "c": 4.249}, "sites": [["Ba", "1a", 0, 0, 0], ["Ba", "3j", 0.4101, 0.1073, 0], ["Ba", "3k", 0.1083, 0.7117, 0.5], ["Br", "1c", "1/3", "2/3", 0], ["Cl", "1f", "2/3", "1/3", 0.5], ["F", "3j", 0.1216, 0.2745, 0], ["F", "3j", 0.4313, 0.3677, 0], ["F", "3k", 0.0488, 0.4368, 0.5], ["F", "3k", 0.2181, 0.1173, 0.5]]}}, "values": {"formation_energy_eV_per_atom": -3.996, "energy_above_hull_meV_per_atom": 3, "cohesive_energy_eV_per_atom": 5.3, "band_gap_eV": 6.23, "gap_is_direct": true, "least_direct_gap_eV": 6.23, "density_g_per_cm3": 5.23, "volume_Å3_per_atom": 19.71, "magnetic_order": "none", "dimensions_of_bonding": 3, "is_polar": false, "nearest_neighbours_Å": {"Ba–F": 2.55, "Ba–Cl": 3.33, "Ba–Br": 3.41}, "neighbours": {"Ba1": "9 F (3 at 2.55 and 6 at 2.89 Å) [BaF₉ tricapped trigonal prism]", "Ba2": "7 F (5 at 2.59 to 2.65 and 2 at 3.00 Å) and 2 Cl at 3.33 Å", "Ba3": "7 F at 2.63 to 2.80 Å and 2 Br at 3.41 Å", "Br": "6 Ba at 3.41 Å", "Cl": "6 Ba at 3.33 Å", "F1": "4 Ba (1 at 2.55, 1 at 2.59 and 2 at 2.63 Å)", "F2 and F3": "4 Ba at 2.61 to 2.80 Å", "F4": "5 Ba (1 at 2.69, 2 at 2.89 and 2 at 3.00 Å)"}, "shortest_distances_of_other_pairs_Å": {"Ba–Ba": 3.93}, "lowest_mixture_of_other_formulas": [{"formula": "BaF2", "space_group": "Fm-3m", "share_of_atoms": 0.714, "formation_energy_eV_per_atom": -4.183, "structure_is_from": "the Materials Project"}, {"formula": "BaBrF", "space_group": "P4/nmm", "share_of_atoms": 0.143, "formation_energy_eV_per_atom": -3.441, "structure_is_from": "the Materials Project"}, {"formula": "BaClF", "space_group": "P4/nmm", "share_of_atoms": 0.143, "formation_energy_eV_per_atom": -3.637, "structure_is_from": "the Materials Project"}], "energy_above_that_mixture_meV_per_atom": 3}, "notes_on_the_results": {"notes": ["Through its 9 F, Ba1 shares faces with 5 Ba, edges with 6 Ba, and corners with 6 Ba. Through its 2 Cl and 7 F, Ba2 shares faces with 5 Ba, edges with 6 Ba, and corners with 6 Ba. Through its 2 Br and 7 F, Ba3 shares faces with 4 Ba, edges with 8 Ba, and corners with 4 Ba.", "No moments survive from a start with parallel spins.", "The band gap is direct, at Γ. The valence bands are as high at K, to within 0.01 eV."]}, "run_times": {"relaxation_and_ground_state": ["The learned potential PET-MAD, first guess at the structure, which DFT may not use (21 atoms): 14 s on 4 vCPUs (AMD EPYC).", "r²SCAN single point, 2 runs (21 atoms): 58 s (144 k-points) and 70 s (54 k-points, spin-polarised) on 4 vCPUs (Intel Xeon).", "r²SCAN relaxation (21 atoms, 54 k-points, 4 steps): 9 s on 16 vCPUs (AMD EPYC).", "r²SCAN single point with band energies (21 atoms, 54 k-points, bands at 36 k-points): 35 s on 16 vCPUs (Intel Xeon).", "r²SCAN single point with band energies (21 atoms, 54 k-points, bands at 16 k-points): 40 s on 4 vCPUs (Intel Xeon).", "Together these used 24 vCPU-minutes."]}}